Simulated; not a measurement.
{"formula": "BiNbNiSe3", "space_group": "P2_1/m", "property": "band gap", "method": {"name": "HSE06, without phonons or spin–orbit coupling, but for the values that name the coupling", "program": "dft", "known_error": "In our tests HSE06 closed several narrow gaps, of up to 0.3 eV, and an optical one of 0.75 eV. A zero can also be false where the real crystal has a lower symmetry."}, "notes": ["The calculation keeps the crystal's symmetry, so it could miss a gap that needs orbitals or charges to order, or atoms to pair."], "values": {"band_gap_eV": 0.0, "band_gap_with_spin_orbit_eV": 0.0}, "structure": {"cell": {"a": 9.141, "b": 3.565, "c": 9.887, "beta": 115}, "sites": [["Bi", "2e", 0.0179, 0.25, 0.3831], ["Ni", "2e", 0.4748, 0.25, 0.0871], ["Nb", "2e", 0.534, 0.25, 0.7087], ["Se", "2e", 0.2557, 0.25, 0.1524], ["Se", "2e", 0.3358, 0.25, 0.8233], ["Se", "2e", 0.6546, 0.25, 0.4987]], "relaxed_in": "r²SCAN", "starting_structure": "a calculated one from the Alexandria database"}, "ground_state": {"method": "r²SCAN", "program": "dft", "energy_above_hull_meV_per_atom": 90, "band_gap_eV": 0.0, "band_gap_with_spin_orbit_eV": 0.0, "magnetic_order": "none"}, "notes_on_the_results": {"notes": ["When HSE06 is made self-consistent with spin–orbit coupling, there is still no gap."]}, "run_times": {"this_property": ["HSE06 single point with band energies (12 atoms, 70 k-points, bands at 11 k-points): 3.1 min on 16 vCPUs (Intel Xeon).", "HSE06 single point (12 atoms, 70 k-points): 27 s on 16 vCPUs (AMD EPYC).", "r²SCAN+SOC single point with band energies (12 atoms, 100 k-points, with a search for the band edges over many further k-points): 53 s on 16 vCPUs (AMD EPYC).", "HSE06+SOC single point with band energies (12 atoms, 70 k-points, bands at 4 k-points): 19 min on 16 vCPUs (Intel Xeon).", "Together these used 6.2 vCPU-hours."]}}